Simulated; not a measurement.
{"formula": "LaAuO3", "space_group": "Pbcm", "property": "orbital make-up of the electronic states", "method": {"name": "r²SCAN, with Löwdin's projections of the states", "program": "our DFT code", "known_error": "In our tests on 61 crystals, our DFT code and VASP agreed within 0.05 eV on a centre and 1 point on a share nine times in ten, but another choice of orbitals often changes a share by 10 to 60% of itself, and typically moves a centre by 0.1 eV, or by 0.3 for an early metal's d and 0.7 for a metal's p."}, "notes": ["Our DFT code projects the states on free atoms' orbitals, made orthogonal by Löwdin's method, and our own script averages over energy, so counts and shares are approximate.", "A shell's centre is the mean energy of the middle 80% of its filled states, over all its element's atoms, and its marks are the means around their 10% and 90% points. Its count includes its share of the bonds, so a formally empty shell has one too.", "What a shell has below the lowest energy that is counted, as in the 2s bands of N, O and F, is left out, so its count can be short.", "Energies are from the valence-band top, and states are counted down to −12 eV. A shell may have gaps between its marks, so its centre is a mean and needn't be a level. Weight in a distant band can pull a mark far out, and the centre too.", "The shares of the highest filled and the lowest empty state are means over any states that are degenerate with them. Those within 0.3 eV can differ, since a flatter band nearby can outweigh that state.", "The rest of the states lies in shells that aren't named, such as most elements' outer s, or in no orbital, as between the atoms. Most metals' empty p shells aren't projected on, so their neighbours' counts and shares take in part of that weight.", "The d shell of La is wide enough to take in part of the neighbours' states, so its weight in the filled states can be too high.", "The f shell of La is empty in the free atom, so its count is mixed in from other states, and its weight in the filled states depends much on the projection.", "r²SCAN puts the empty f levels of La too low, so their share of the lowest empty states can be too high.", "These states are calculated without spin–orbit coupling, which would split Au 5d.", "The remaining notes are on the crystal's structure and ground state.", "In our tests on compounds of Rh, Ir, Pd, Pt or Au with oxygen or a halogen, the gap in r²SCAN was typically 30 to 50% narrower than HSE06's, which may itself be too wide."], "structure": {"cell": {"a": 4.045, "b": 13.111, "c": 5.705}, "sites": [["La", "4d", 0.235, 0.0818, 0.25], ["Au", "4d", 0.428, 0.8295, 0.25], ["O", "4c", 0.3311, 0.25, 0], ["O", "8e", 0.2438, 0.5795, 0.5061]], "relaxed_in": "r²SCAN", "starting_structure": "a measured one from the Crystallography Open Database"}, "values": {"filled_shells": {"La 5d": {"electrons_per_atom": 1.1, "centre_eV": -2.88, "lower_mark_eV": -5.5, "upper_mark_eV": -0.9}, "La 4f": {"electrons_per_atom": 0.2, "centre_eV": -1.66, "lower_mark_eV": -4.2, "upper_mark_eV": -0.5}, "Au 5d": {"electrons_per_atom": 8.7, "centre_eV": -4.03, "lower_mark_eV": -6.2, "upper_mark_eV": -1.0}, "O 2p": {"electrons_per_atom": 4.8, "centre_eV": -2.45, "lower_mark_eV": -5.7, "upper_mark_eV": -0.6}}, "shares_within_0.3_eV_of_the_valence_band_top_percent": {"O 2p": 67, "Au 5d": 26, "La 5d": 2, "La 4f": 2, "the rest": 3}, "shares_within_0.3_eV_of_the_conduction_band_bottom_percent": {"O 2p": 47, "Au 5d": 38, "La 5d": 4, "La 4f": 2, "the rest": 9}, "shares_of_the_highest_filled_state_percent": {"O 2p": 71, "Au 5d": 23, "La 4f": 2, "La 5d": 1, "the rest": 3}, "shares_of_the_lowest_empty_state_percent": {"O 2p": 44, "Au 5d": 39, "La 5d": 4, "La 4f": 3, "the rest": 11}}, "ground_state": {"method": "r²SCAN", "program": "our DFT code", "energy_above_hull_meV_per_atom": 0, "magnetic_order": "none"}, "run_times": {"this_property": ["Our DFT code, r²SCAN single point with density of states (20 atoms, 90 k-points, 700-point k-mesh for the density of states): 39 s on 16 vCPUs (AMD EPYC)."]}}